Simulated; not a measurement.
{"formula": "CuReF6", "space_group": "Cc", "property": "band gap", "method": {"name": "HSE06, without phonons or spin–orbit coupling", "program": "dft", "known_error": "In our tests on 44 magnetic insulators of 3d metals, HSE06 missed the measured gap, mostly an edge of absorption, by 0.7 eV on average, and was usually too wide."}, "notes": ["The least direct gap is taken within one spin.", "HSE06's band edges were sought on its k-mesh, at points where the ground state's bands lie at or near their edges, and where its own levels pointed to a narrower gap. So a place that symmetry doesn't fix is usually taken from those bands, and is only rough.", "Spin–orbit coupling, which is left out, may change this gap.", "Coordinates of k are in the reciprocal axes of the conventional cell.", "The remaining notes are on the crystal's structure and ground state.", "The magnetic orders were compared without spin–orbit coupling, which is strong on Re, and can change which is lowest.", "r²SCAN can choose the wrong magnetic order, or give one to a crystal that really has none."], "values": {"band_gap_eV": 2.15, "gap_type": "indirect", "valence_top_at": "zone-boundary point k = (0, 0, 0.5)", "conduction_bottom_at": "near k = (0.53, 0, −0.33)", "least_direct_gap_eV": 2.19, "least_direct_gap_at": "near k = (0, 0.52, 0)", "band_gap_with_spin_orbit_eV": null}, "structure": {"cell": {"a": 4.93, "b": 8.603, "c": 9.465, "beta": 90.9}, "sites": [["Cu", "4a", 0, 0.166, 0], ["Re", "4a", 0.0125, 0.4789, 0.7495], ["F", "4a", 0.1656, 0.3145, 0.8712], ["F", "4a", 0.1846, 0.3629, 0.3693], ["F", "4a", 0.2024, 0.0133, 0.3686], ["F", "4a", 0.3388, 0.4777, 0.6314], ["F", "4a", 0.3406, 0.1729, 0.1252], ["F", "4a", 0.3693, 0.1414, 0.6308]], "relaxed_in": "r²SCAN", "starting_structure": "a calculated one from the Alexandria database"}, "ground_state": {"method": "r²SCAN", "program": "dft", "energy_above_hull_meV_per_atom": 0, "band_gap_eV": 0.37, "band_gap_with_spin_orbit_eV": 0.31, "magnetic_order": "ferrimagnetic"}, "notes_on_the_results": {"notes": ["Both edges belong to the majority spin.", "HSE06 with spin–orbit coupling isn't set up here for magnets. The change that the coupling makes in r²SCAN would leave a gap of 2.09 eV, but what it does to this partly filled shell there needn't hold in HSE06.", "The remaining notes are on the crystal's structure and ground state.", "The crystal's relaxation began in space group P-31c with 16 atoms in the primitive cell, and didn't keep that symmetry."]}, "run_times": {"this_property": ["HSE06 single point with band energies (16 atoms, 45 k-points, bands at 9 k-points, spin-polarised): 1.8 min on 16 vCPUs (Intel Xeon)."]}}